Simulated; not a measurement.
{"series": "A molecule breaks one of a surface atom's bonds (the etchant: FNO; the proton's relay: none; the atom's end groups: F₂; the atom's bonds to the solid: 2; the earlier steps: 1 × HF; the kind of bond: one to the solid)", "what_changes": "the surface and its site", "about": "These values are gathered from the members' own records, and the series may have further members that aren't given here. A pair of members is compared in the methods that have both. The methods disagree on it if two put it in opposite orders, each by more than any stated margin, and it's otherwise too close to tell if one is within that margin. Signs are counted likewise. A percentage is null where the mean size is within the margin. Agreement between methods doesn't show that they're right.", "quantities": [{"quantity": "the barrier from the lowest earlier minimum on the surface to the saddle, in eV", "methods_and_checks": [{"for": ["amorphous SiO₂ with 4.1 F per nm²; site 1; (*O)₂SiF₂; bond to *O (a back bond)", "amorphous SiO₂ with 4.1 OH per nm²; site 1; (*O)₂SiF₂; bond to *O (a back bond)", "α-cristobalite SiO₂(101) with 4.9 single silanols per nm²; site 1; (*O)₂SiF₂; bond to *O (a back bond)"], "about": "Plane-wave PAW DFT on slabs in VASP 6.6.1, with no zero-point terms. A learned potential proposed the structures, r²SCAN+rVV10 converged them, and any other method is a single point on those. Where 17 saddles from the same search were set against experiments, mostly for small molecules on silicon and metals, r²SCAN+rVV10's energy from the gas was off by 0.38 eV on average (70% of their mean size), and too low in 16. Against seven measured activation energies of eliminations from silanes, halodisilanes and germanes in the gas, r²SCAN+rVV10 with zero-point terms was off by 0.18 eV on average (8%), and missed our mark on the changes between like reactions (0.28 eV off, or about 100% of their mean size). On those molecules ωB97M-V (7%) and CCSD(T) (5%) met our marks. The highest step of one atom's removal didn't predict the measured activation energies of eight whole etches of Si and SiO₂, and missed our mark. Three of those, all by halogens or their atoms, had a stage for which no path to a stable product was found, and the other five were off by 0.8 eV on average (about 80%). These checks, and any counts of repeated searches, are from calculations in our DFT code, another code. The quickest 26 of 28 steps that were searched afresh in both codes had the same sort of outcome, though in one a search found only a part of the path. Their r²SCAN+rVV10 barriers and other energies differed by a mean 0.018 eV (under 2%), and by at most 0.05 eV but for two reaction energies (0.13 and 0.28 eV), whose searches probably found different products. The other 2 weren't compared. RPBE has no dispersion term, so can put a state that dispersion binds, as it does a large adsorbed molecule, far too high. The methods' agreement is therefore also counted without it. A value “on a cluster” is a hybrid's on the slab, corrected to the named method on a cluster that is cut from it, and so isn't independent of that hybrid's."}, {"for": ["amorphous Si₃N₄ with 4.3 F and 4.3 NH per nm²; site 1; (*N)₂SiF₂; bond to *N (a back bond)", "α-cristobalite SiO₂(101) with 4.9 F per nm²; site 1; (*O)₂SiF₂; bond to *O (a back bond)", "β-Si₃N₄(0001) with 6.0 F and 6.0 NH per nm²; site 1; (*N)₂SiF₂; bond to *N (a back bond)"], "about": "Plane-wave PAW DFT on slabs in VASP 6.6.1, with no zero-point terms. A learned potential proposed the structures, r²SCAN+rVV10 converged them, and any other method is a single point on those. Where 17 saddles from the same search were set against experiments, mostly for small molecules on silicon and metals, r²SCAN+rVV10's energy from the gas was off by 0.38 eV on average (70% of their mean size), and too low in 16. Against seven measured activation energies of eliminations from silanes, halodisilanes and germanes in the gas, r²SCAN+rVV10 with zero-point terms was off by 0.18 eV on average (8%), and missed our mark on the changes between like reactions (0.28 eV off, or about 100% of their mean size). On those molecules ωB97M-V (7%) and CCSD(T) (5%) met our marks. The highest step of one atom's removal didn't predict the measured activation energies of eight whole etches of Si and SiO₂, and missed our mark. Three of those, all by halogens or their atoms, had a stage for which no path to a stable product was found, and the other five were off by 0.8 eV on average (about 80%). These checks, and any counts of repeated searches, are from calculations in our DFT code, another code. The quickest 26 of 28 steps that were searched afresh in both codes had the same sort of outcome, though in one a search found only a part of the path. Their r²SCAN+rVV10 barriers and other energies differed by a mean 0.018 eV (under 2%), and by at most 0.05 eV but for two reaction energies (0.13 and 0.28 eV), whose searches probably found different products. The other 2 weren't compared. RPBE has no dispersion term, so can put a state that dispersion binds, as it does a large adsorbed molecule, far too high. The methods' agreement is therefore also counted without it."}], "members": [{"member": "amorphous SiO₂ with 4.1 F per nm²; site 1; (*O)₂SiF₂; bond to *O (a back bond)", "note": "Its own record lists a doubt.", "r²SCAN+rVV10": 0.31, "CCSD(T) on a cluster": 0.38, "HSE06-D3(BJ)": 0.42, "rev-vdW-DF2": 0.34, "RPBE": 0.61, "ωB97M-V on a cluster": 0.37}, {"member": "amorphous SiO₂ with 4.1 OH per nm²; site 1; (*O)₂SiF₂; bond to *O (a back bond)", "note": "Its own record lists a doubt.", "r²SCAN+rVV10": 0.42, "CCSD(T) on a cluster": 0.52, "HSE06-D3(BJ)": 0.58, "rev-vdW-DF2": 0.49, "RPBE": 0.8, "ωB97M-V on a cluster": 0.48}, {"member": "amorphous Si₃N₄ with 4.3 F and 4.3 NH per nm²; site 1; (*N)₂SiF₂; bond to *N (a back bond)", "note": "Its own record lists a doubt.", "r²SCAN+rVV10": 0.69, "HSE06-D3(BJ)": 0.91, "rev-vdW-DF2": 0.66, "RPBE": 0.98}, {"member": "α-cristobalite SiO₂(101) with 4.9 F per nm²; site 1; (*O)₂SiF₂; bond to *O (a back bond)", "note": "Its own record lists a doubt.", "r²SCAN+rVV10": 0.4, "HSE06-D3(BJ)": 0.62, "rev-vdW-DF2": 0.44, "RPBE": 0.81}, {"member": "α-cristobalite SiO₂(101) with 4.9 single silanols per nm²; site 1; (*O)₂SiF₂; bond to *O (a back bond)", "note": "Its own record lists a doubt.", "r²SCAN+rVV10": 0.6, "CCSD(T) on a cluster": 0.71, "HSE06-D3(BJ)": 0.72, "rev-vdW-DF2": 0.66, "RPBE": 0.87, "ωB97M-V on a cluster": 0.62}, {"member": "β-Si₃N₄(0001) with 6.0 F and 6.0 NH per nm²; site 1; (*N)₂SiF₂; bond to *N (a back bond)", "note": "Its own record lists a doubt.", "r²SCAN+rVV10": 0.45, "HSE06-D3(BJ)": 0.63, "rev-vdW-DF2": 0.64, "RPBE": 1.21}], "agreement": {"margin": 0.03, "all methods but CCSD(T) on a cluster and RPBE and ωB97M-V on a cluster": {"on_each_member's_sign": {"agree": 6, "disagree": 0}, "on_each_pair's_order": {"agree": 9, "disagree": 1, "too_close_to_tell": 5}}, "all methods": {"on_each_member's_sign": {"agree": 6, "disagree": 0}, "on_each_pair's_order": {"agree": 9, "disagree": 3, "too_close_to_tell": 3}}, "HSE06-D3(BJ) against r²SCAN+rVV10": {"on_each_member's_sign": {"agree": 6, "disagree": 0}, "on_each_pair's_order": {"agree": 12, "disagree": 0, "too_close_to_tell": 3}, "mean_difference": 0.168, "mean_absolute_difference_as_percent_of_the_mean_size": 35.2, "mean_absolute_difference_in_changes_between_members_as_percent_of_their_mean_size": 34.4}, "rev-vdW-DF2 against r²SCAN+rVV10": {"on_each_member's_sign": {"agree": 6, "disagree": 0}, "on_each_pair's_order": {"agree": 10, "disagree": 0, "too_close_to_tell": 5}, "mean_difference": 0.06, "mean_absolute_difference_as_percent_of_the_mean_size": 14.6, "mean_absolute_difference_in_changes_between_members_as_percent_of_their_mean_size": 49.0}, "RPBE against r²SCAN+rVV10": {"on_each_member's_sign": {"agree": 6, "disagree": 0}, "on_each_pair's_order": {"agree": 11, "disagree": 2, "too_close_to_tell": 2}, "mean_difference": 0.402, "mean_absolute_difference_as_percent_of_the_mean_size": 84.0, "mean_absolute_difference_in_changes_between_members_as_percent_of_their_mean_size": 114.2}, "CCSD(T) on a cluster against r²SCAN+rVV10": {"on_each_member's_sign": {"agree": 3, "disagree": 0}, "on_each_pair's_order": {"agree": 3, "disagree": 0}, "mean_difference": 0.0933, "mean_absolute_difference_as_percent_of_the_mean_size": 21.1, "mean_absolute_difference_in_changes_between_members_as_percent_of_their_mean_size": 13.8}, "ωB97M-V on a cluster against r²SCAN+rVV10": {"on_each_member's_sign": {"agree": 3, "disagree": 0}, "on_each_pair's_order": {"agree": 3, "disagree": 0}, "mean_difference": 0.0467, "mean_absolute_difference_as_percent_of_the_mean_size": 10.5, "mean_absolute_difference_in_changes_between_members_as_percent_of_their_mean_size": 13.8}}}, {"quantity": "the largest rise on the whole way from the reactants to the products, any desorption included, in eV", "methods_and_checks": [{"for": ["amorphous SiO₂ with 4.1 F per nm²; site 1; (*O)₂SiF₂; bond to *O (a back bond)", "amorphous SiO₂ with 4.1 OH per nm²; site 1; (*O)₂SiF₂; bond to *O (a back bond)", "α-cristobalite SiO₂(101) with 4.9 single silanols per nm²; site 1; (*O)₂SiF₂; bond to *O (a back bond)"], "about": "Plane-wave PAW DFT on slabs in VASP 6.6.1, with no zero-point terms. A learned potential proposed the structures, r²SCAN+rVV10 converged them, and any other method is a single point on those. Where 17 saddles from the same search were set against experiments, mostly for small molecules on silicon and metals, r²SCAN+rVV10's energy from the gas was off by 0.38 eV on average (70% of their mean size), and too low in 16. Against seven measured activation energies of eliminations from silanes, halodisilanes and germanes in the gas, r²SCAN+rVV10 with zero-point terms was off by 0.18 eV on average (8%), and missed our mark on the changes between like reactions (0.28 eV off, or about 100% of their mean size). On those molecules ωB97M-V (7%) and CCSD(T) (5%) met our marks. The highest step of one atom's removal didn't predict the measured activation energies of eight whole etches of Si and SiO₂, and missed our mark. Three of those, all by halogens or their atoms, had a stage for which no path to a stable product was found, and the other five were off by 0.8 eV on average (about 80%). These checks, and any counts of repeated searches, are from calculations in our DFT code, another code. The quickest 26 of 28 steps that were searched afresh in both codes had the same sort of outcome, though in one a search found only a part of the path. Their r²SCAN+rVV10 barriers and other energies differed by a mean 0.018 eV (under 2%), and by at most 0.05 eV but for two reaction energies (0.13 and 0.28 eV), whose searches probably found different products. The other 2 weren't compared. RPBE has no dispersion term, so can put a state that dispersion binds, as it does a large adsorbed molecule, far too high. The methods' agreement is therefore also counted without it. A value “on a cluster” is a hybrid's on the slab, corrected to the named method on a cluster that is cut from it, and so isn't independent of that hybrid's."}, {"for": ["amorphous Si₃N₄ with 4.3 F and 4.3 NH per nm²; site 1; (*N)₂SiF₂; bond to *N (a back bond)", "α-cristobalite SiO₂(101) with 4.9 F per nm²; site 1; (*O)₂SiF₂; bond to *O (a back bond)", "β-Si₃N₄(0001) with 6.0 F and 6.0 NH per nm²; site 1; (*N)₂SiF₂; bond to *N (a back bond)"], "about": "Plane-wave PAW DFT on slabs in VASP 6.6.1, with no zero-point terms. A learned potential proposed the structures, r²SCAN+rVV10 converged them, and any other method is a single point on those. Where 17 saddles from the same search were set against experiments, mostly for small molecules on silicon and metals, r²SCAN+rVV10's energy from the gas was off by 0.38 eV on average (70% of their mean size), and too low in 16. Against seven measured activation energies of eliminations from silanes, halodisilanes and germanes in the gas, r²SCAN+rVV10 with zero-point terms was off by 0.18 eV on average (8%), and missed our mark on the changes between like reactions (0.28 eV off, or about 100% of their mean size). On those molecules ωB97M-V (7%) and CCSD(T) (5%) met our marks. The highest step of one atom's removal didn't predict the measured activation energies of eight whole etches of Si and SiO₂, and missed our mark. Three of those, all by halogens or their atoms, had a stage for which no path to a stable product was found, and the other five were off by 0.8 eV on average (about 80%). These checks, and any counts of repeated searches, are from calculations in our DFT code, another code. The quickest 26 of 28 steps that were searched afresh in both codes had the same sort of outcome, though in one a search found only a part of the path. Their r²SCAN+rVV10 barriers and other energies differed by a mean 0.018 eV (under 2%), and by at most 0.05 eV but for two reaction energies (0.13 and 0.28 eV), whose searches probably found different products. The other 2 weren't compared. RPBE has no dispersion term, so can put a state that dispersion binds, as it does a large adsorbed molecule, far too high. The methods' agreement is therefore also counted without it."}], "members": [{"member": "amorphous SiO₂ with 4.1 F per nm²; site 1; (*O)₂SiF₂; bond to *O (a back bond)", "note": "Its own record lists a doubt.", "r²SCAN+rVV10": 0.31, "CCSD(T) on a cluster": 0.38, "HSE06-D3(BJ)": 0.42, "rev-vdW-DF2": 0.34, "RPBE": 0.81, "ωB97M-V on a cluster": 0.37}, {"member": "amorphous SiO₂ with 4.1 OH per nm²; site 1; (*O)₂SiF₂; bond to *O (a back bond)", "note": "Its own record lists a doubt.", "r²SCAN+rVV10": 0.42, "CCSD(T) on a cluster": 0.52, "HSE06-D3(BJ)": 0.58, "rev-vdW-DF2": 0.49, "RPBE": 0.8, "ωB97M-V on a cluster": 0.48}, {"member": "amorphous Si₃N₄ with 4.3 F and 4.3 NH per nm²; site 1; (*N)₂SiF₂; bond to *N (a back bond)", "note": "Its own record lists a doubt.", "r²SCAN+rVV10": 0.69, "HSE06-D3(BJ)": 0.91, "rev-vdW-DF2": 0.66, "RPBE": 0.98}, {"member": "α-cristobalite SiO₂(101) with 4.9 F per nm²; site 1; (*O)₂SiF₂; bond to *O (a back bond)", "note": "Its own record lists a doubt.", "r²SCAN+rVV10": 0.4, "HSE06-D3(BJ)": 0.62, "rev-vdW-DF2": 0.44, "RPBE": 0.98}, {"member": "α-cristobalite SiO₂(101) with 4.9 single silanols per nm²; site 1; (*O)₂SiF₂; bond to *O (a back bond)", "note": "Its own record lists a doubt.", "r²SCAN+rVV10": 0.6, "CCSD(T) on a cluster": 0.71, "HSE06-D3(BJ)": 0.72, "rev-vdW-DF2": 0.66, "RPBE": 0.87, "ωB97M-V on a cluster": 0.62}, {"member": "β-Si₃N₄(0001) with 6.0 F and 6.0 NH per nm²; site 1; (*N)₂SiF₂; bond to *N (a back bond)", "note": "Its own record lists a doubt.", "r²SCAN+rVV10": 0.45, "HSE06-D3(BJ)": 0.63, "rev-vdW-DF2": 0.65, "RPBE": 1.3}], "agreement": {"margin": 0.03, "all methods but CCSD(T) on a cluster and RPBE and ωB97M-V on a cluster": {"on_each_member's_sign": {"agree": 6, "disagree": 0}, "on_each_pair's_order": {"agree": 9, "disagree": 1, "too_close_to_tell": 5}}, "all methods": {"on_each_member's_sign": {"agree": 6, "disagree": 0}, "on_each_pair's_order": {"agree": 6, "disagree": 4, "too_close_to_tell": 5}}, "HSE06-D3(BJ) against r²SCAN+rVV10": {"on_each_member's_sign": {"agree": 6, "disagree": 0}, "on_each_pair's_order": {"agree": 12, "disagree": 0, "too_close_to_tell": 3}, "mean_difference": 0.168, "mean_absolute_difference_as_percent_of_the_mean_size": 35.2, "mean_absolute_difference_in_changes_between_members_as_percent_of_their_mean_size": 34.4}, "rev-vdW-DF2 against r²SCAN+rVV10": {"on_each_member's_sign": {"agree": 6, "disagree": 0}, "on_each_pair's_order": {"agree": 10, "disagree": 0, "too_close_to_tell": 5}, "mean_difference": 0.0617, "mean_absolute_difference_as_percent_of_the_mean_size": 15.0, "mean_absolute_difference_in_changes_between_members_as_percent_of_their_mean_size": 51.0}, "RPBE against r²SCAN+rVV10": {"on_each_member's_sign": {"agree": 6, "disagree": 0}, "on_each_pair's_order": {"agree": 8, "disagree": 3, "too_close_to_tell": 4}, "mean_difference": 0.478, "mean_absolute_difference_as_percent_of_the_mean_size": 100.0, "mean_absolute_difference_in_changes_between_members_as_percent_of_their_mean_size": 153.8}, "CCSD(T) on a cluster against r²SCAN+rVV10": {"on_each_member's_sign": {"agree": 3, "disagree": 0}, "on_each_pair's_order": {"agree": 3, "disagree": 0}, "mean_difference": 0.0933, "mean_absolute_difference_as_percent_of_the_mean_size": 21.1, "mean_absolute_difference_in_changes_between_members_as_percent_of_their_mean_size": 13.8}, "ωB97M-V on a cluster against r²SCAN+rVV10": {"on_each_member's_sign": {"agree": 3, "disagree": 0}, "on_each_pair's_order": {"agree": 3, "disagree": 0}, "mean_difference": 0.0467, "mean_absolute_difference_as_percent_of_the_mean_size": 10.5, "mean_absolute_difference_in_changes_between_members_as_percent_of_their_mean_size": 13.8}}}, {"quantity": "the saddle's energy from the gas, in eV", "methods_and_checks": [{"for": ["amorphous SiO₂ with 4.1 F per nm²; site 1; (*O)₂SiF₂; bond to *O (a back bond)", "amorphous SiO₂ with 4.1 OH per nm²; site 1; (*O)₂SiF₂; bond to *O (a back bond)", "α-cristobalite SiO₂(101) with 4.9 single silanols per nm²; site 1; (*O)₂SiF₂; bond to *O (a back bond)"], "about": "Plane-wave PAW DFT on slabs in VASP 6.6.1, with no zero-point terms. A learned potential proposed the structures, r²SCAN+rVV10 converged them, and any other method is a single point on those. Where 17 saddles from the same search were set against experiments, mostly for small molecules on silicon and metals, r²SCAN+rVV10's energy from the gas was off by 0.38 eV on average (70% of their mean size), and too low in 16. Against seven measured activation energies of eliminations from silanes, halodisilanes and germanes in the gas, r²SCAN+rVV10 with zero-point terms was off by 0.18 eV on average (8%), and missed our mark on the changes between like reactions (0.28 eV off, or about 100% of their mean size). On those molecules ωB97M-V (7%) and CCSD(T) (5%) met our marks. The highest step of one atom's removal didn't predict the measured activation energies of eight whole etches of Si and SiO₂, and missed our mark. Three of those, all by halogens or their atoms, had a stage for which no path to a stable product was found, and the other five were off by 0.8 eV on average (about 80%). These checks, and any counts of repeated searches, are from calculations in our DFT code, another code. The quickest 26 of 28 steps that were searched afresh in both codes had the same sort of outcome, though in one a search found only a part of the path. Their r²SCAN+rVV10 barriers and other energies differed by a mean 0.018 eV (under 2%), and by at most 0.05 eV but for two reaction energies (0.13 and 0.28 eV), whose searches probably found different products. The other 2 weren't compared. RPBE has no dispersion term, so can put a state that dispersion binds, as it does a large adsorbed molecule, far too high. The methods' agreement is therefore also counted without it. A value “on a cluster” is a hybrid's on the slab, corrected to the named method on a cluster that is cut from it, and so isn't independent of that hybrid's."}, {"for": ["amorphous Si₃N₄ with 4.3 F and 4.3 NH per nm²; site 1; (*N)₂SiF₂; bond to *N (a back bond)", "α-cristobalite SiO₂(101) with 4.9 F per nm²; site 1; (*O)₂SiF₂; bond to *O (a back bond)", "β-Si₃N₄(0001) with 6.0 F and 6.0 NH per nm²; site 1; (*N)₂SiF₂; bond to *N (a back bond)"], "about": "Plane-wave PAW DFT on slabs in VASP 6.6.1, with no zero-point terms. A learned potential proposed the structures, r²SCAN+rVV10 converged them, and any other method is a single point on those. Where 17 saddles from the same search were set against experiments, mostly for small molecules on silicon and metals, r²SCAN+rVV10's energy from the gas was off by 0.38 eV on average (70% of their mean size), and too low in 16. Against seven measured activation energies of eliminations from silanes, halodisilanes and germanes in the gas, r²SCAN+rVV10 with zero-point terms was off by 0.18 eV on average (8%), and missed our mark on the changes between like reactions (0.28 eV off, or about 100% of their mean size). On those molecules ωB97M-V (7%) and CCSD(T) (5%) met our marks. The highest step of one atom's removal didn't predict the measured activation energies of eight whole etches of Si and SiO₂, and missed our mark. Three of those, all by halogens or their atoms, had a stage for which no path to a stable product was found, and the other five were off by 0.8 eV on average (about 80%). These checks, and any counts of repeated searches, are from calculations in our DFT code, another code. The quickest 26 of 28 steps that were searched afresh in both codes had the same sort of outcome, though in one a search found only a part of the path. Their r²SCAN+rVV10 barriers and other energies differed by a mean 0.018 eV (under 2%), and by at most 0.05 eV but for two reaction energies (0.13 and 0.28 eV), whose searches probably found different products. The other 2 weren't compared. RPBE has no dispersion term, so can put a state that dispersion binds, as it does a large adsorbed molecule, far too high. The methods' agreement is therefore also counted without it."}], "members": [{"member": "amorphous SiO₂ with 4.1 F per nm²; site 1; (*O)₂SiF₂; bond to *O (a back bond)", "note": "Its own record lists a doubt.", "r²SCAN+rVV10": -0.12, "CCSD(T) on a cluster": 0.09, "HSE06-D3(BJ)": 0.17, "rev-vdW-DF2": 0.01, "RPBE": 0.81, "ωB97M-V on a cluster": 0.08}, {"member": "amorphous SiO₂ with 4.1 OH per nm²; site 1; (*O)₂SiF₂; bond to *O (a back bond)", "note": "Its own record lists a doubt.", "r²SCAN+rVV10": -0.1, "CCSD(T) on a cluster": 0.07, "HSE06-D3(BJ)": 0.15, "rev-vdW-DF2": 0.01, "RPBE": 0.66, "ωB97M-V on a cluster": 0.05}, {"member": "amorphous Si₃N₄ with 4.3 F and 4.3 NH per nm²; site 1; (*N)₂SiF₂; bond to *N (a back bond)", "note": "Its own record lists a doubt.", "r²SCAN+rVV10": 0.21, "HSE06-D3(BJ)": 0.55, "rev-vdW-DF2": 0.25, "RPBE": 0.93}, {"member": "α-cristobalite SiO₂(101) with 4.9 F per nm²; site 1; (*O)₂SiF₂; bond to *O (a back bond)", "note": "Its own record lists a doubt.", "r²SCAN+rVV10": 0.18, "HSE06-D3(BJ)": 0.49, "rev-vdW-DF2": 0.29, "RPBE": 0.98}, {"member": "α-cristobalite SiO₂(101) with 4.9 single silanols per nm²; site 1; (*O)₂SiF₂; bond to *O (a back bond)", "note": "Its own record lists a doubt.", "r²SCAN+rVV10": 0.07, "CCSD(T) on a cluster": 0.26, "HSE06-D3(BJ)": 0.3, "rev-vdW-DF2": 0.18, "RPBE": 0.74, "ωB97M-V on a cluster": 0.21}, {"member": "β-Si₃N₄(0001) with 6.0 F and 6.0 NH per nm²; site 1; (*N)₂SiF₂; bond to *N (a back bond)", "note": "Its own record lists a doubt.", "r²SCAN+rVV10": 0.1, "HSE06-D3(BJ)": 0.39, "rev-vdW-DF2": 0.36, "RPBE": 1.23}], "agreement": {"margin": 0.03, "all methods but CCSD(T) on a cluster and RPBE and ωB97M-V on a cluster": {"on_each_member's_sign": {"agree": 4, "disagree": 2}, "on_each_pair's_order": {"agree": 10, "disagree": 3, "too_close_to_tell": 2}}, "all methods": {"on_each_member's_sign": {"agree": 4, "disagree": 2}, "on_each_pair's_order": {"agree": 9, "disagree": 4, "too_close_to_tell": 2}}, "HSE06-D3(BJ) against r²SCAN+rVV10": {"on_each_member's_sign": {"agree": 4, "disagree": 2}, "on_each_pair's_order": {"agree": 12, "disagree": 0, "too_close_to_tell": 3}, "mean_difference": 0.285, "mean_absolute_difference_as_percent_of_the_mean_size": 219.2, "mean_absolute_difference_in_changes_between_members_as_percent_of_their_mean_size": 29.0}, "rev-vdW-DF2 against r²SCAN+rVV10": {"on_each_member's_sign": {"agree": 4, "disagree": 0, "too_close_to_tell": 2}, "on_each_pair's_order": {"agree": 10, "disagree": 2, "too_close_to_tell": 3}, "mean_difference": 0.127, "mean_absolute_difference_as_percent_of_the_mean_size": 97.4, "mean_absolute_difference_in_changes_between_members_as_percent_of_their_mean_size": 46.0}, "RPBE against r²SCAN+rVV10": {"on_each_member's_sign": {"agree": 4, "disagree": 2}, "on_each_pair's_order": {"agree": 9, "disagree": 3, "too_close_to_tell": 3}, "mean_difference": 0.835, "mean_absolute_difference_as_percent_of_the_mean_size": 642.3, "mean_absolute_difference_in_changes_between_members_as_percent_of_their_mean_size": 117.9}, "CCSD(T) on a cluster against r²SCAN+rVV10": {"on_each_member's_sign": {"agree": 1, "disagree": 2}, "on_each_pair's_order": {"agree": 2, "disagree": 0, "too_close_to_tell": 1}, "mean_difference": 0.19, "mean_absolute_difference_as_percent_of_the_mean_size": 196.6, "mean_absolute_difference_in_changes_between_members_as_percent_of_their_mean_size": 21.1}, "ωB97M-V on a cluster against r²SCAN+rVV10": {"on_each_member's_sign": {"agree": 1, "disagree": 2}, "on_each_pair's_order": {"agree": 2, "disagree": 0, "too_close_to_tell": 1}, "mean_difference": 0.163, "mean_absolute_difference_as_percent_of_the_mean_size": 169.0, "mean_absolute_difference_in_changes_between_members_as_percent_of_their_mean_size": 31.6}}}, {"quantity": "the adsorption energy, in eV", "methods_and_checks": [{"for": ["amorphous SiO₂ with 4.1 F per nm²; site 1; (*O)₂SiF₂; bond to *O (a back bond)", "amorphous SiO₂ with 4.1 OH per nm²; site 1; (*O)₂SiF₂; bond to *O (a back bond)", "α-cristobalite SiO₂(101) with 4.9 single silanols per nm²; site 1; (*O)₂SiF₂; bond to *O (a back bond)"], "about": "Plane-wave PAW DFT on slabs in VASP 6.6.1, with no zero-point terms. A learned potential proposed the structures, r²SCAN+rVV10 converged them, and any other method is a single point on those. Where 17 saddles from the same search were set against experiments, mostly for small molecules on silicon and metals, r²SCAN+rVV10's energy from the gas was off by 0.38 eV on average (70% of their mean size), and too low in 16. Against seven measured activation energies of eliminations from silanes, halodisilanes and germanes in the gas, r²SCAN+rVV10 with zero-point terms was off by 0.18 eV on average (8%), and missed our mark on the changes between like reactions (0.28 eV off, or about 100% of their mean size). On those molecules ωB97M-V (7%) and CCSD(T) (5%) met our marks. The highest step of one atom's removal didn't predict the measured activation energies of eight whole etches of Si and SiO₂, and missed our mark. Three of those, all by halogens or their atoms, had a stage for which no path to a stable product was found, and the other five were off by 0.8 eV on average (about 80%). These checks, and any counts of repeated searches, are from calculations in our DFT code, another code. The quickest 26 of 28 steps that were searched afresh in both codes had the same sort of outcome, though in one a search found only a part of the path. Their r²SCAN+rVV10 barriers and other energies differed by a mean 0.018 eV (under 2%), and by at most 0.05 eV but for two reaction energies (0.13 and 0.28 eV), whose searches probably found different products. The other 2 weren't compared. RPBE has no dispersion term, so can put a state that dispersion binds, as it does a large adsorbed molecule, far too high. The methods' agreement is therefore also counted without it. A value “on a cluster” is a hybrid's on the slab, corrected to the named method on a cluster that is cut from it, and so isn't independent of that hybrid's."}, {"for": ["amorphous Si₃N₄ with 4.3 F and 4.3 NH per nm²; site 1; (*N)₂SiF₂; bond to *N (a back bond)", "α-cristobalite SiO₂(101) with 4.9 F per nm²; site 1; (*O)₂SiF₂; bond to *O (a back bond)", "β-Si₃N₄(0001) with 6.0 F and 6.0 NH per nm²; site 1; (*N)₂SiF₂; bond to *N (a back bond)"], "about": "Plane-wave PAW DFT on slabs in VASP 6.6.1, with no zero-point terms. A learned potential proposed the structures, r²SCAN+rVV10 converged them, and any other method is a single point on those. Where 17 saddles from the same search were set against experiments, mostly for small molecules on silicon and metals, r²SCAN+rVV10's energy from the gas was off by 0.38 eV on average (70% of their mean size), and too low in 16. Against seven measured activation energies of eliminations from silanes, halodisilanes and germanes in the gas, r²SCAN+rVV10 with zero-point terms was off by 0.18 eV on average (8%), and missed our mark on the changes between like reactions (0.28 eV off, or about 100% of their mean size). On those molecules ωB97M-V (7%) and CCSD(T) (5%) met our marks. The highest step of one atom's removal didn't predict the measured activation energies of eight whole etches of Si and SiO₂, and missed our mark. Three of those, all by halogens or their atoms, had a stage for which no path to a stable product was found, and the other five were off by 0.8 eV on average (about 80%). These checks, and any counts of repeated searches, are from calculations in our DFT code, another code. The quickest 26 of 28 steps that were searched afresh in both codes had the same sort of outcome, though in one a search found only a part of the path. Their r²SCAN+rVV10 barriers and other energies differed by a mean 0.018 eV (under 2%), and by at most 0.05 eV but for two reaction energies (0.13 and 0.28 eV), whose searches probably found different products. The other 2 weren't compared. RPBE has no dispersion term, so can put a state that dispersion binds, as it does a large adsorbed molecule, far too high. The methods' agreement is therefore also counted without it."}], "members": [{"member": "amorphous SiO₂ with 4.1 F per nm²; site 1; (*O)₂SiF₂; bond to *O (a back bond)", "note": "Its own record lists a doubt.", "r²SCAN+rVV10": -0.43, "CCSD(T) on a cluster": -0.29, "HSE06-D3(BJ)": -0.25, "rev-vdW-DF2": -0.32, "RPBE": 0.2, "ωB97M-V on a cluster": -0.29}, {"member": "amorphous SiO₂ with 4.1 OH per nm²; site 1; (*O)₂SiF₂; bond to *O (a back bond)", "note": "Its own record lists a doubt.", "r²SCAN+rVV10": -0.52, "CCSD(T) on a cluster": -0.46, "HSE06-D3(BJ)": -0.43, "rev-vdW-DF2": -0.48, "RPBE": -0.14, "ωB97M-V on a cluster": -0.43}, {"member": "amorphous Si₃N₄ with 4.3 F and 4.3 NH per nm²; site 1; (*N)₂SiF₂; bond to *N (a back bond)", "note": "Its own record lists a doubt.", "r²SCAN+rVV10": -0.48, "HSE06-D3(BJ)": -0.36, "rev-vdW-DF2": -0.41, "RPBE": -0.05}, {"member": "α-cristobalite SiO₂(101) with 4.9 F per nm²; site 1; (*O)₂SiF₂; bond to *O (a back bond)", "note": "Its own record lists a doubt.", "r²SCAN+rVV10": -0.21, "HSE06-D3(BJ)": -0.13, "rev-vdW-DF2": -0.15, "RPBE": 0.17}, {"member": "α-cristobalite SiO₂(101) with 4.9 single silanols per nm²; site 1; (*O)₂SiF₂; bond to *O (a back bond)", "note": "Its own record lists a doubt.", "r²SCAN+rVV10": -0.52, "CCSD(T) on a cluster": -0.45, "HSE06-D3(BJ)": -0.41, "rev-vdW-DF2": -0.48, "RPBE": -0.13, "ωB97M-V on a cluster": -0.42}, {"member": "β-Si₃N₄(0001) with 6.0 F and 6.0 NH per nm²; site 1; (*N)₂SiF₂; bond to *N (a back bond)", "note": "Its own record lists a doubt.", "r²SCAN+rVV10": -0.34, "HSE06-D3(BJ)": -0.24, "rev-vdW-DF2": -0.28, "RPBE": 0.01}], "agreement": {"margin": 0.03, "all methods but CCSD(T) on a cluster and RPBE and ωB97M-V on a cluster": {"on_each_member's_sign": {"agree": 6, "disagree": 0}, "on_each_pair's_order": {"agree": 13, "disagree": 0, "too_close_to_tell": 2}}, "all methods": {"on_each_member's_sign": {"agree": 3, "disagree": 2, "too_close_to_tell": 1}, "on_each_pair's_order": {"agree": 12, "disagree": 1, "too_close_to_tell": 2}}, "HSE06-D3(BJ) against r²SCAN+rVV10": {"on_each_member's_sign": {"agree": 6, "disagree": 0}, "on_each_pair's_order": {"agree": 13, "disagree": 0, "too_close_to_tell": 2}, "mean_difference": 0.113, "mean_absolute_difference_as_percent_of_the_mean_size": 27.2, "mean_absolute_difference_in_changes_between_members_as_percent_of_their_mean_size": 28.0}, "rev-vdW-DF2 against r²SCAN+rVV10": {"on_each_member's_sign": {"agree": 6, "disagree": 0}, "on_each_pair's_order": {"agree": 14, "disagree": 0, "too_close_to_tell": 1}, "mean_difference": 0.0633, "mean_absolute_difference_as_percent_of_the_mean_size": 15.2, "mean_absolute_difference_in_changes_between_members_as_percent_of_their_mean_size": 20.6}, "RPBE against r²SCAN+rVV10": {"on_each_member's_sign": {"agree": 3, "disagree": 2, "too_close_to_tell": 1}, "on_each_pair's_order": {"agree": 12, "disagree": 1, "too_close_to_tell": 2}, "mean_difference": 0.427, "mean_absolute_difference_as_percent_of_the_mean_size": 102.4, "mean_absolute_difference_in_changes_between_members_as_percent_of_their_mean_size": 72.9}, "CCSD(T) on a cluster against r²SCAN+rVV10": {"on_each_member's_sign": {"agree": 3, "disagree": 0}, "on_each_pair's_order": {"agree": 2, "disagree": 0, "too_close_to_tell": 1}, "mean_difference": 0.09, "mean_absolute_difference_as_percent_of_the_mean_size": 18.4, "mean_absolute_difference_in_changes_between_members_as_percent_of_their_mean_size": 88.9}, "ωB97M-V on a cluster against r²SCAN+rVV10": {"on_each_member's_sign": {"agree": 3, "disagree": 0}, "on_each_pair's_order": {"agree": 2, "disagree": 0, "too_close_to_tell": 1}, "mean_difference": 0.11, "mean_absolute_difference_as_percent_of_the_mean_size": 22.4, "mean_absolute_difference_in_changes_between_members_as_percent_of_their_mean_size": 55.6}}}, {"quantity": "the reaction energy, in eV", "methods_and_checks": [{"for": ["amorphous SiO₂ with 4.1 F per nm²; site 1; (*O)₂SiF₂; bond to *O (a back bond)", "amorphous SiO₂ with 4.1 OH per nm²; site 1; (*O)₂SiF₂; bond to *O (a back bond)", "α-cristobalite SiO₂(101) with 4.9 single silanols per nm²; site 1; (*O)₂SiF₂; bond to *O (a back bond)"], "about": "Plane-wave PAW DFT on slabs in VASP 6.6.1, with no zero-point terms. A learned potential proposed the structures, r²SCAN+rVV10 converged them, and any other method is a single point on those. Where 17 saddles from the same search were set against experiments, mostly for small molecules on silicon and metals, r²SCAN+rVV10's energy from the gas was off by 0.38 eV on average (70% of their mean size), and too low in 16. Against seven measured activation energies of eliminations from silanes, halodisilanes and germanes in the gas, r²SCAN+rVV10 with zero-point terms was off by 0.18 eV on average (8%), and missed our mark on the changes between like reactions (0.28 eV off, or about 100% of their mean size). On those molecules ωB97M-V (7%) and CCSD(T) (5%) met our marks. The highest step of one atom's removal didn't predict the measured activation energies of eight whole etches of Si and SiO₂, and missed our mark. Three of those, all by halogens or their atoms, had a stage for which no path to a stable product was found, and the other five were off by 0.8 eV on average (about 80%). These checks, and any counts of repeated searches, are from calculations in our DFT code, another code. The quickest 26 of 28 steps that were searched afresh in both codes had the same sort of outcome, though in one a search found only a part of the path. Their r²SCAN+rVV10 barriers and other energies differed by a mean 0.018 eV (under 2%), and by at most 0.05 eV but for two reaction energies (0.13 and 0.28 eV), whose searches probably found different products. The other 2 weren't compared. RPBE has no dispersion term, so can put a state that dispersion binds, as it does a large adsorbed molecule, far too high. The methods' agreement is therefore also counted without it. A value “on a cluster” is a hybrid's on the slab, corrected to the named method on a cluster that is cut from it, and so isn't independent of that hybrid's."}, {"for": ["amorphous Si₃N₄ with 4.3 F and 4.3 NH per nm²; site 1; (*N)₂SiF₂; bond to *N (a back bond)", "α-cristobalite SiO₂(101) with 4.9 F per nm²; site 1; (*O)₂SiF₂; bond to *O (a back bond)", "β-Si₃N₄(0001) with 6.0 F and 6.0 NH per nm²; site 1; (*N)₂SiF₂; bond to *N (a back bond)"], "about": "Plane-wave PAW DFT on slabs in VASP 6.6.1, with no zero-point terms. A learned potential proposed the structures, r²SCAN+rVV10 converged them, and any other method is a single point on those. Where 17 saddles from the same search were set against experiments, mostly for small molecules on silicon and metals, r²SCAN+rVV10's energy from the gas was off by 0.38 eV on average (70% of their mean size), and too low in 16. Against seven measured activation energies of eliminations from silanes, halodisilanes and germanes in the gas, r²SCAN+rVV10 with zero-point terms was off by 0.18 eV on average (8%), and missed our mark on the changes between like reactions (0.28 eV off, or about 100% of their mean size). On those molecules ωB97M-V (7%) and CCSD(T) (5%) met our marks. The highest step of one atom's removal didn't predict the measured activation energies of eight whole etches of Si and SiO₂, and missed our mark. Three of those, all by halogens or their atoms, had a stage for which no path to a stable product was found, and the other five were off by 0.8 eV on average (about 80%). These checks, and any counts of repeated searches, are from calculations in our DFT code, another code. The quickest 26 of 28 steps that were searched afresh in both codes had the same sort of outcome, though in one a search found only a part of the path. Their r²SCAN+rVV10 barriers and other energies differed by a mean 0.018 eV (under 2%), and by at most 0.05 eV but for two reaction energies (0.13 and 0.28 eV), whose searches probably found different products. The other 2 weren't compared. RPBE has no dispersion term, so can put a state that dispersion binds, as it does a large adsorbed molecule, far too high. The methods' agreement is therefore also counted without it."}], "members": [{"member": "amorphous SiO₂ with 4.1 F per nm²; site 1; (*O)₂SiF₂; bond to *O (a back bond)", "note": "Its own record lists a doubt. It's to the lowest product found. The path's own is -0.36 eV in r²SCAN+rVV10.", "r²SCAN+rVV10": -0.53, "HSE06-D3(BJ)": -0.31, "rev-vdW-DF2": -0.39, "RPBE": 0.33}, {"member": "amorphous SiO₂ with 4.1 OH per nm²; site 1; (*O)₂SiF₂; bond to *O (a back bond)", "note": "Its own record lists a doubt. It's to the lowest product found, which is at another bond or site than the path. The path's own is -0.48 eV in r²SCAN+rVV10.", "r²SCAN+rVV10": -0.58, "HSE06-D3(BJ)": -0.53, "rev-vdW-DF2": -0.5, "RPBE": -0.08}, {"member": "amorphous Si₃N₄ with 4.3 F and 4.3 NH per nm²; site 1; (*N)₂SiF₂; bond to *N (a back bond)", "note": "Its own record lists a doubt. It's to the lowest product found, which is at another bond or site than the path. The path's own is -1.20 eV in r²SCAN+rVV10.", "r²SCAN+rVV10": -1.64, "HSE06-D3(BJ)": -1.61, "rev-vdW-DF2": -1.4, "RPBE": -0.89}, {"member": "α-cristobalite SiO₂(101) with 4.9 F per nm²; site 1; (*O)₂SiF₂; bond to *O (a back bond)", "note": "Its own record lists a doubt. It's to the lowest product found, which is at another bond or site than the path. The path's own is -0.16 eV in r²SCAN+rVV10.", "r²SCAN+rVV10": -0.39, "HSE06-D3(BJ)": -0.2, "rev-vdW-DF2": -0.28, "RPBE": 0.26}, {"member": "α-cristobalite SiO₂(101) with 4.9 single silanols per nm²; site 1; (*O)₂SiF₂; bond to *O (a back bond)", "note": "Its own record lists a doubt. It's to the lowest product found, which is at another bond or site than the path. The path's own is -0.26 eV in r²SCAN+rVV10.", "r²SCAN+rVV10": -0.31, "HSE06-D3(BJ)": -0.22, "rev-vdW-DF2": -0.2, "RPBE": 0.3}, {"member": "β-Si₃N₄(0001) with 6.0 F and 6.0 NH per nm²; site 1; (*N)₂SiF₂; bond to *N (a back bond)", "note": "Its own record lists a doubt. It's to the lowest product found, which is at another bond or site than the path. The path's own is +0.09 eV in r²SCAN+rVV10. The lowest product also has Si85–N99 parted, which its energy includes.", "r²SCAN+rVV10": -0.83, "HSE06-D3(BJ)": -0.72, "rev-vdW-DF2": -0.56, "RPBE": -0.08}], "agreement": {"margin": 0.03, "all methods but RPBE": {"on_each_member's_sign": {"agree": 6, "disagree": 0}, "on_each_pair's_order": {"agree": 14, "disagree": 0, "too_close_to_tell": 1}}, "all methods": {"on_each_member's_sign": {"agree": 3, "disagree": 3}, "on_each_pair's_order": {"agree": 11, "disagree": 1, "too_close_to_tell": 3}}, "HSE06-D3(BJ) against r²SCAN+rVV10": {"on_each_member's_sign": {"agree": 6, "disagree": 0}, "on_each_pair's_order": {"agree": 14, "disagree": 0, "too_close_to_tell": 1}, "mean_difference": 0.115, "mean_absolute_difference_as_percent_of_the_mean_size": 16.1, "mean_absolute_difference_in_changes_between_members_as_percent_of_their_mean_size": 17.3}, "rev-vdW-DF2 against r²SCAN+rVV10": {"on_each_member's_sign": {"agree": 6, "disagree": 0}, "on_each_pair's_order": {"agree": 15, "disagree": 0}, "mean_difference": 0.158, "mean_absolute_difference_as_percent_of_the_mean_size": 22.2, "mean_absolute_difference_in_changes_between_members_as_percent_of_their_mean_size": 17.1}, "RPBE against r²SCAN+rVV10": {"on_each_member's_sign": {"agree": 3, "disagree": 3}, "on_each_pair's_order": {"agree": 12, "disagree": 1, "too_close_to_tell": 2}, "mean_difference": 0.687, "mean_absolute_difference_as_percent_of_the_mean_size": 96.3, "mean_absolute_difference_in_changes_between_members_as_percent_of_their_mean_size": 28.9}}}]}